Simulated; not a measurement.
{"formula": "Ac2RhBr", "space_group": "R-3m", "property": "optical response and colour of a metal", "method": {"name": "r²SCAN+rVV10", "program": "dft", "known_error": "In our tests on 21 metals, its reflectance near 633 nm missed the measured one by 4 percentage points in the median, but by 19 to 28 in copper, TiN and AuAl₂, and in an earlier test by 38 in VN."}, "notes": ["The spectrum is that of independent particles, without local fields or spin–orbit coupling. The free electrons' damping isn't calculated, but taken as 0.1 eV. The transitions between bands are smeared by 0.1 eV, and their lifetimes, which would smooth peaks and dips, are left out.", "A reflectance is a flat surface's at normal incidence, and the colour is that of its mirror reflection in daylight. They and ε are means over polarisations. The film is free-standing and has that mean ε, and the sunlight is AM1.5G. The sphere is far smaller than the wavelength, and a value for a range is a mean over photon energy. The dip is the lowest clear local minimum from 390 to 750 nm, and its place is only rough.", "The lowest plasmon is taken as the first energy at which ε₁ rises through zero with an ε₂ under 2, or under 5 if that zero is sharp. The strongest peak of energy loss can lie far higher."], "structure": {"cell": {"a": 4.291, "c": 24.647}, "sites": [["Ac", "6c", 0, 0, 0.2678], ["Rh", "3a", 0, 0, 0], ["Br", "3b", 0, 0, 0.5]], "relaxed_in": "r²SCAN+rVV10", "starting_structure": "a calculated one from the Alexandria database"}, "values": {"unscreened_plasma_energy_of_free_electrons_eV": 2.05, "least_unscreened_plasma_energy_over_polarisations_eV": 0.69, "polarisation_of_plasmon_and_onset": "across c", "lowest_plasmon_eV": 4.87, "interband_onset_eV": null, "width_of_clear_window_above_plasmon_eV": 0.0, "reflectance_percent": {"450 nm": 34, "550 nm": 30, "633 nm": 36, "650 nm": 37}, "permittivity_at_633_nm": {"ε1": 3.9, "ε2": 9.2}, "dip_in_reflectance": {"wavelength_nm": 550, "reflectance_percent": 30}, "interband_ε2": {"0.5 eV": 48, "0.75 eV": 26, "1 eV": 17, "1.25 eV": 11, "1.5 eV": 7.1, "2 eV": 8.8, "3 eV": 9.8, "5 eV": 4.7}, "colour_CIELAB": {"L*": 63, "a*": 5, "b*": -4, "C*": 6}, "sunlight_absorbed_by_an_opaque_piece_percent": 56, "daylight_through_a_10_nm_film_percent": 48, "width_of_hyperbolic_range_eV": 0.0, "absorption_of_a_small_sphere_in_water_um2_per_um3": {"400 to 700 nm": 17, "700 to 1350 nm": 8.6}, "mean_interband_ε2_from_800_to_2500_nm": 20}, "ground_state": {"method": "r²SCAN+rVV10", "program": "dft", "energy_above_hull_meV_per_atom": 0, "magnetic_order": "none"}, "notes_on_the_results": {"notes": ["The free electrons' plasma energy is 2.05 eV (2.5 across c and 0.7 along c). The plasmon is given for light polarised across c, where the crystal conducts best. That polarisation's ε₁ first rises through zero at 0.26 eV, but with an ε₂ of 91 that is too damped to count as a plasmon. The lowest zero that is sharp, or has little loss, is the plasmon at 4.87 eV. By axis, the lowest plasmons are: 4.87 eV (a zero at 0.26 eV is too damped) across c and none under 8 eV (a zero at 0.16 eV is too damped) along c.", "Up to 8 eV, the mean ε₂ of the transitions between bands has local peaks of 9.4 at 1.9 eV, 9.7 at 3.0 eV, 10 at 4.1 eV and 5.7 at 6.4 eV. For light polarised across c, the ε₂ of the transitions between bands is already over 1 at 0.3 eV, the lowest energy that is looked at, so no onset is given. It is over 1 at the plasmon, so no clear window, in which it would stay under 1, opens there.", "At 633 nm, by axis, ε is 1.1 + 6.7i across c and 9.6 + 14i along c. Depending on the polarisation, it reflects 33% across c and 43% along c, a contrast of 10 points.", "Between 0.5 and 5 eV, a small sphere of it in water absorbs with its most prominent peak at 4.76 eV, where its cross-section for each volume is 87 μm² per μm³ and ε is −1.3 + 4.1i for the polarisation that absorbs most. The sphere's plasmon needs ε₁ near −3.5 and a small ε₂.", "From 0.44 eV to 1.83 eV, ε₁ is negative for one polarisation and positive for another, and that is the widest of several such stretches. But to count as hyperbolic it has to be larger in size than ε₂ in both, and no such range is 0.05 eV wide. Within that stretch it comes nearest at 1.36 eV, where ε is −7.8 + 12i across c and 15 + 2.3i along c."]}, "run_times": {"this_property": ["r²SCAN+rVV10 single point with independent-particle optics (4 atoms, 500 k-points, 65 empty bands, k·p interpolation between the k-points): 14 min on 4 vCPUs (AMD EPYC)."]}}